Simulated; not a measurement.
{"formula": "ZnF2", "space_group": "P4_2/mnm", "property": "point defect", "of": {"defect": "interstitial Zn"}, "method": {"name": "HSE06 supercell at one k-point, with the atoms held where r²SCAN left them after a search in PBEsol, and corrected for its size", "program": "VASP 6.6.1, with our DFT code for the band gap and the permittivities, and pydefect 0.10.1 for the correction", "known_error": "This sort of defect wasn't checked systematically, but donors' levels deeper than 0.1 eV were 0.3 eV from measured ones on average, and anion vacancies' 0.5 eV."}, "notes": ["Charges from +2 to 0 were calculated, in a supercell of 78 atoms whose images lie 9.9 Å apart. There, at one mean-value k-point, away from Γ, VASP relaxed ten defect structures with PBEsol, and then, with r²SCAN, the best at each charge that the defect held. A relaxation stops, often at its first step in the second functional, once it is predicted to gain under 4 meV more in the first or 8 meV in the second, and that gain is counted. One that runs out of steps may have up to 50 meV left. The size correction (after Kumagai and Oba) uses a static permittivity of 6.4 to 8.1 by axis.", "Only the nearest neighbours are listed, so longer bonds may be left out.", "The remaining notes are on the crystal's structure and ground state.", "The gap of a halide in r²SCAN is typically 25 to 35% too narrow, by our tests."], "caution": "Some of these results are doubtful; see the notes after them.", "values": {"host_band_gap_eV": 6.15, "stable_charges": [2, 0], "further_charges_may_be_stable": true, "transition_levels": [{"charges": "+2/0", "above_valence_band_eV": 5.15, "below_conduction_band_eV": 1.01}]}, "structure": {"cell": {"a": 4.703, "c": 3.127}, "sites": [["Zn", "2a", 0, 0, 0], ["F", "4f", 0.3032, 0.3032, 0]], "relaxed_in": "r²SCAN", "starting_structure": "a measured one from the Crystallography Open Database"}, "ground_state": {"method": "r²SCAN", "program": "our DFT code", "energy_above_hull_meV_per_atom": 0, "magnetic_order": "none"}, "notes_on_the_results": {"notes": ["VASP then ran HSE06 on three of the defect's structures and on the perfect cell, with the atoms held. Those are the states that were stable in r²SCAN or might become so, and the hybrid hasn't tested any other charge. The valence-band top is the perfect cell's highest level, moved by r²SCAN's step from its k-point to the true top, and the gap of 6.2 eV is HSE06's by our DFT code.", "As the Fermi level rises through the gap, the defect's charge goes from +2 to 0. (+2/0) lies 5.15 eV above the valence-band top and 1.01 eV below the conduction-band bottom. It takes more than one electron at once (negative U), and there the charge +1 lies 0.16 eV higher. No negative state was found to be stable in the gap.", "Counting from the valence-band top, the study from r²SCAN's energies, in the same gap, has (+2/+1) at 4.38 eV; (+1/0) unsettled at 5.67 eV. That study's energy at a charge of +1 isn't plain r²SCAN's, whose self-interaction tends to spread a carrier. The trapped electron's energy is taken from its orbital, as calculated in the same structure without that carrier. Not all of that study's levels are settled.", "At a charge of +2, it has 6 F at 1.90 to 2.26 Å, and one Zn atom has moved 1.3 Å away from it. At a charge of 0, it has 4 F at 2.05 to 2.46 Å and 1 Zn at 2.33 Å, and one F atom has moved 1.3 Å away from it.", "With self-interaction taken out, the study in r²SCAN traps an electron 1.77 eV from the conduction-band bottom, at a charge of +1. Methods can differ by half an eV or more on such a carrier, even on one structure.", "No run was made at a negative charge, since the search stops where PBEsol shows no level of the defect's own for more electrons, so such a state isn't ruled out.", "HSE06 often makes so wide a gap too narrow, by a few tenths of an eV or, in the widest, by over 2 eV, so levels may lie further from one edge or both than is given, and one just inside the true gap may be missed."]}, "run_times": {"this_property": ["Our DFT code, r²SCAN single point (6 atoms, 128 k-points): 5 s on 4 vCPUs (AMD EPYC).", "Our DFT code, HSE06 single point with band energies (6 atoms, 64 k-points, bands at 2 k-points): 11 s on 16 vCPUs (AMD EPYC).", "Our DFT code, r²SCAN single point with band energies (6 atoms, 250 k-points, bands at 4 k-points): 6 s on 4 vCPUs (AMD EPYC).", "Our DFT code, r²SCAN DFPT Γ-point phonons, permittivity and Born charges with their ground state (6 atoms, 128 k-points, further k-points of its own for the field's response): 23 s on 4 vCPUs (AMD EPYC).", "pydefect, finite-size charge corrections, 17 runs: 2 to 4 s each on 4 vCPUs (AMD EPYC), summing to 44 s.", "Its runs, timed or not, include those on the perfect crystal, and the semilocal search for the defect's structures."]}}